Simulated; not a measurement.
{"material": "amorphous La₀.₆Zr₀.₄O₁.₇ on GaN", "family": "amorphous insulators on GaN and silicon carbide", "design": {"channel": "GaN", "host": "La", "guest": "Zr", "share": 0.4, "nitrogen": 0}, "what": "one periodic stack of amorphous La₀.₆Zr₀.₄O₁.₇ and GaN(0001), with two interfaces", "formula": "Ga120La22Zr15H18N120O72", "method": "Quenched from the melt with the learned potential PET-MAD, and partly relaxed in r²SCAN with the channel's inner planes held. The barriers use this stack's line-up, HSE06 edges for the channel, and dielectric-dependent PBE0 edges for the vibrating glass. The channel is two mirrored halves, whose backs are capped with hydrogen and face each other across a gap.", "check_against_measurements": {"summary": "Barriers for holes were compared with 18 photoemission values from three groups, mostly of simple oxides on GaN. A change of insulator within one group's values was 0.63 eV off, against 1.03 eV for predicting no change, but among the metal oxides alone it was hardly better than predicting no change. Barriers for electrons failed the same check (1.6 eV off, no better than no change), and oxynitrides, the interface's own dipole and the other properties are unchecked.", "properties": {"barrier for holes": {"bar": "missed, with an error in a change of 0.63 eV, where 0.5 was allowed and predicting no change gives 1.03", "least_change_taken_as_resolved": "0.65 eV"}}, "failed": {"barrier for electrons": "an error in a change of 1.63 eV, against a bar of 0.50 and 1.60 for predicting no change"}}, "known_limit": "Against 12 measured cases on GaN and SiC, ten of this method's conduction edges were within about 0.8 eV, as often high as low. MgO's was about 3 eV too low, and that of an oxide of Al and Ti 1.5 eV too high. So a change in the barrier for electrons between insulators was no better than predicting none.", "caveats": ["By our own rule, a cell is partly crystallised if its cations' strongest Bragg peak is over half a perfect crystal's. Glassy ones have 0.15 to 0.4 of it, and some lie between.", "The hybrid's gaps of these glasses can miss those of real films by about 2 eV either way. Silica's is 9.9 eV against a measured 8.9 (Afanas'ev and Stesmans, 2000), and MgO's barriers on GaN are 2.3 eV for holes and 0.1 for electrons, against a measured 1.2 and 2.8 (Supardan and colleagues, 2019)."], "against_photoemission": "This very pair wasn't compared. In the check's La₂O₃ on GaN, the barrier for holes is 0.97 eV below one group's measured value. This design may miss by another amount.", "quench_ps": 13.8, "partly_crystallised": false, "strongest_bragg_peak_of_the_cations": 0.329, "barriers_ev": {"electrons": 1.324, "holes": 1.072}, "r2scan_gap_at_one_k_point_ev": 2.325, "largest_force_left_ev_angstrom": 0.085, "structure_from_learned_potential": {"lattice_angstrom": [[9.567, 5.524, 0.0], [-9.567, 5.524, 0.0], [0.0, 0.0, 46.244]], "sites_fractional": [["Ga", 0.9949, 0.4974, 0.6069], ["Ga", 0.1679, 0.8253, 0.6078], ["Ga", 0.002, 1.0, 0.6071], ["Ga", 0.1567, 0.3283, 0.6063], ["Ga", 0.333, 0.6628, 0.6074], ["Ga", 0.329, 0.1634, 0.6072], ["Ga", 0.5011, 0.5006, 0.6076], ["Ga", 0.6715, 0.8409, 0.6086], ["Ga", 0.493, 0.9919, 0.6054], ["Ga", 0.6644, 0.3346, 0.6072], ["Ga", 0.8375, 0.6713, 0.6099], ["Ga", 0.8294, 0.1643, 0.5969], ["N", 0.1654, 0.6602, 0.5927], ["N", 0.3281, 0.9964, 0.5927], ["N", 0.1655, 0.1664, 0.5928], ["N", 0.3299, 0.4948, 0.5938], ["N", 0.4998, 0.8287, 0.593], ["N", 0.4971, 0.3314, 0.5931], ["N", 0.6694, 0.6713, 0.5949], ["N", 0.8366, 0.0004, 0.5915], ["N", 0.6613, 0.1644, 0.5927], ["N", 0.8304, 0.5011, 0.5939], ["N", 0.0031, 0.8329, 0.5939], ["N", 0.9952, 0.3335, 0.5912], ["Ga", 0.1671, 0.6664, 0.5507], ["Ga", 0.3315, 0.9994, 0.5506], ["Ga", 0.1668, 0.1664, 0.5507], ["Ga", 0.3335, 0.4997, 0.5512], ["Ga", 0.5, 0.832, 0.5508], ["Ga", 0.499, 0.3331, 0.5509], ["Ga", 0.6675, 0.6673, 0.5518], ["Ga", 0.8338, 0.9973, 0.5493], ["Ga", 0.6636, 0.1668, 0.5495], ["Ga", 0.833, 0.5009, 0.5512], ["Ga", 0.0005, 0.8327, 0.5514], ["Ga", 0.002, 0.3359, 0.549], ["N", 0.0, 0.5, 0.5367], ["N", 0.1667, 0.8333, 0.5367], ["N", 0.0, 0.0, 0.5367], ["N", 0.1667, 0.3333, 0.5367], ["N", 0.3333, 0.6667, 0.5367], ["N", 0.3333, 0.1667, 0.5367], ["N", 0.5, 0.5, 0.5367], ["N", 0.6667, 0.8333, 0.5367], ["N", 0.5, 0.0, 0.5367], ["N", 0.6667, 0.3333, 0.5367], ["N", 0.8333, 0.6667, 0.5367], ["N", 0.8333, 0.1667, 0.5367], ["Ga", 0.0, 0.5, 0.4944], ["Ga", 0.1667, 0.8333, 0.4944], ["Ga", 0.0, 0.0, 0.4944], ["Ga", 0.1667, 0.3333, 0.4944], ["Ga", 0.3333, 0.6667, 0.4944], ["Ga", 0.3333, 0.1667, 0.4944], ["Ga", 0.5, 0.5, 0.4944], ["Ga", 0.6667, 0.8333, 0.4944], ["Ga", 0.5, 0.0, 0.4944], ["Ga", 0.6667, 0.3333, 0.4944], ["Ga", 0.8333, 0.6667, 0.4944], ["Ga", 0.8333, 0.1667, 0.4944], ["N", 0.1667, 0.6667, 0.4806], ["N", 0.3333, 1.0, 0.4806], ["N", 0.1667, 0.1667, 0.4806], ["N", 0.3333, 0.5, 0.4806], ["N", 0.5, 0.8333, 0.4806], ["N", 0.5, 0.3333, 0.4806], ["N", 0.6667, 0.6667, 0.4806], ["N", 0.8333, 1.0, 0.4806], ["N", 0.6667, 0.1667, 0.4806], ["N", 0.8333, 0.5, 0.4806], ["N", 0.0, 0.8333, 0.4806], ["N", 1.0, 0.3333, 0.4806], ["Ga", 0.1667, 0.6667, 0.4382], ["Ga", 0.3333, 1.0, 0.4382], ["Ga", 0.1667, 0.1667, 0.4382], ["Ga", 0.3333, 0.5, 0.4382], ["Ga", 0.5, 0.8333, 0.4382], ["Ga", 0.5, 0.3333, 0.4382], ["Ga", 0.6667, 0.6667, 0.4382], ["Ga", 0.8333, 1.0, 0.4382], ["Ga", 0.6667, 0.1667, 0.4382], ["Ga", 0.8333, 0.5, 0.4382], ["Ga", 0.0, 0.8333, 0.4382], ["Ga", 1.0, 0.3333, 0.4382], ["N", 0.0, 0.5, 0.4244], ["N", 0.1667, 0.8333, 0.4244], ["N", 0.0, 0.0, 0.4244], ["N", 0.1667, 0.3333, 0.4244], ["N", 0.3333, 0.6667, 0.4244], ["N", 0.3333, 0.1667, 0.4244], ["N", 0.5, 0.5, 0.4244], ["N", 0.6667, 0.8333, 0.4244], ["N", 0.5, 0.0, 0.4244], ["N", 0.6667, 0.3333, 0.4244], ["N", 0.8333, 0.6667, 0.4244], ["N", 0.8333, 0.1667, 0.4244], ["Ga", 0.0, 0.5, 0.3821], ["Ga", 0.1667, 0.8333, 0.3821], ["Ga", 0.0, 0.0, 0.3821], ["Ga", 0.1667, 0.3333, 0.3821], ["Ga", 0.3333, 0.6667, 0.3821], ["Ga", 0.3333, 0.1667, 0.3821], ["Ga", 0.5, 0.5, 0.3821], ["Ga", 0.6667, 0.8333, 0.3821], ["Ga", 0.5, 0.0, 0.3821], ["Ga", 0.6667, 0.3333, 0.3821], ["Ga", 0.8333, 0.6667, 0.3821], ["Ga", 0.8333, 0.1667, 0.3821], ["N", 0.1667, 0.6667, 0.3682], ["N", 0.3333, 1.0, 0.3682], ["N", 0.1667, 0.1667, 0.3682], ["N", 0.3333, 0.5, 0.3682], ["N", 0.5, 0.8333, 0.3682], ["N", 0.5, 0.3333, 0.3682], ["N", 0.6667, 0.6667, 0.3682], ["N", 0.8333, 1.0, 0.3682], ["N", 0.6667, 0.1667, 0.3682], ["N", 0.8333, 0.5, 0.3682], ["N", 0.0, 0.8333, 0.3682], ["N", 1.0, 0.3333, 0.3682], ["H", 0.3333, 1.0, 0.3462], ["H", 0.1667, 0.1667, 0.3462], ["H", 0.3333, 0.5, 0.3462], ["H", 0.5, 0.8333, 0.3462], ["H", 0.6667, 0.6667, 0.3462], ["H", 0.6667, 0.1667, 0.3462], ["H", 0.8333, 0.5, 0.3462], ["H", 0.0, 0.8333, 0.3462], ["H", 1.0, 0.3333, 0.3462], ["Ga", 0.9959, 0.4977, 0.0003], ["Ga", 0.1714, 0.837, 0.0098], ["Ga", 0.0061, 0.0031, 0.9994], ["Ga", 0.17, 0.3344, 0.001], ["Ga", 0.3348, 0.6689, 0.9979], ["Ga", 0.3358, 0.1687, 0.9992], ["Ga", 0.5035, 0.5024, 0.0002], ["Ga", 0.675, 0.8377, 0.9979], ["Ga", 0.515, 0.0022, 0.9991], ["Ga", 0.6659, 0.3315, 0.9995], ["Ga", 0.8385, 0.6678, 0.9997], ["Ga", 0.8404, 0.1694, 0.0016], ["N", 0.1673, 0.6662, 0.014], ["N", 0.3435, 0.0033, 0.0127], ["N", 0.17, 0.1671, 0.0142], ["N", 0.3366, 0.5046, 0.0134], ["N", 0.5048, 0.8317, 0.0128], ["N", 0.5002, 0.3345, 0.0141], ["N", 0.6715, 0.6697, 0.0126], ["N", 0.8382, 0.9998, 0.014], ["N", 0.6729, 0.1697, 0.0145], ["N", 0.8317, 0.4997, 0.0141], ["N", 0.0027, 0.8346, 0.0151], ["N", 0.0056, 0.3377, 0.0146], ["Ga", 0.1669, 0.6637, 0.057], ["Ga", 0.3379, 0.0038, 0.0568], ["Ga", 0.1669, 0.1666, 0.0561], ["Ga", 0.334, 0.5007, 0.0558], ["Ga", 0.501, 0.8328, 0.0553], ["Ga", 0.5005, 0.3341, 0.056], ["Ga", 0.6671, 0.6674, 0.0555], ["Ga", 0.8335, 0.9994, 0.056], ["Ga", 0.6679, 0.1677, 0.0563], ["Ga", 0.8326, 0.4996, 0.056], ["Ga", 0.9976, 0.8334, 0.0574], ["Ga", 0.0008, 0.3336, 0.0565], ["N", 0.0, 0.5, 0.07], ["N", 0.1667, 0.8333, 0.07], ["N", 0.0, 0.0, 0.07], ["N", 0.1667, 0.3333, 0.07], ["N", 0.3333, 0.6667, 0.07], ["N", 0.3333, 0.1667, 0.07], ["N", 0.5, 0.5, 0.07], ["N", 0.6667, 0.8333, 0.07], ["N", 0.5, 0.0, 0.07], ["N", 0.6667, 0.3333, 0.07], ["N", 0.8333, 0.6667, 0.07], ["N", 0.8333, 0.1667, 0.07], ["Ga", 0.0, 0.5, 0.1123], ["Ga", 0.1667, 0.8333, 0.1123], ["Ga", 0.0, 0.0, 0.1123], ["Ga", 0.1667, 0.3333, 0.1123], ["Ga", 0.3333, 0.6667, 0.1123], ["Ga", 0.3333, 0.1667, 0.1123], ["Ga", 0.5, 0.5, 0.1123], ["Ga", 0.6667, 0.8333, 0.1123], ["Ga", 0.5, 0.0, 0.1123], ["Ga", 0.6667, 0.3333, 0.1123], ["Ga", 0.8333, 0.6667, 0.1123], ["Ga", 0.8333, 0.1667, 0.1123], ["N", 0.1667, 0.6667, 0.1262], ["N", 0.3333, 1.0, 0.1262], ["N", 0.1667, 0.1667, 0.1262], ["N", 0.3333, 0.5, 0.1262], ["N", 0.5, 0.8333, 0.1262], ["N", 0.5, 0.3333, 0.1262], ["N", 0.6667, 0.6667, 0.1262], ["N", 0.8333, 1.0, 0.1262], ["N", 0.6667, 0.1667, 0.1262], ["N", 0.8333, 0.5, 0.1262], ["N", 0.0, 0.8333, 0.1262], ["N", 1.0, 0.3333, 0.1262], ["Ga", 0.1667, 0.6667, 0.1685], ["Ga", 0.3333, 1.0, 0.1685], ["Ga", 0.1667, 0.1667, 0.1685], ["Ga", 0.3333, 0.5, 0.1685], ["Ga", 0.5, 0.8333, 0.1685], ["Ga", 0.5, 0.3333, 0.1685], ["Ga", 0.6667, 0.6667, 0.1685], ["Ga", 0.8333, 1.0, 0.1685], ["Ga", 0.6667, 0.1667, 0.1685], ["Ga", 0.8333, 0.5, 0.1685], ["Ga", 0.0, 0.8333, 0.1685], ["Ga", 1.0, 0.3333, 0.1685], ["N", 0.0, 0.5, 0.1823], ["N", 0.1667, 0.8333, 0.1823], ["N", 0.0, 0.0, 0.1823], ["N", 0.1667, 0.3333, 0.1823], ["N", 0.3333, 0.6667, 0.1823], ["N", 0.3333, 0.1667, 0.1823], ["N", 0.5, 0.5, 0.1823], ["N", 0.6667, 0.8333, 0.1823], ["N", 0.5, 0.0, 0.1823], ["N", 0.6667, 0.3333, 0.1823], ["N", 0.8333, 0.6667, 0.1823], ["N", 0.8333, 0.1667, 0.1823], ["Ga", 0.0, 0.5, 0.2247], ["Ga", 0.1667, 0.8333, 0.2247], ["Ga", 0.0, 0.0, 0.2247], ["Ga", 0.1667, 0.3333, 0.2247], ["Ga", 0.3333, 0.6667, 0.2247], ["Ga", 0.3333, 0.1667, 0.2247], ["Ga", 0.5, 0.5, 0.2247], ["Ga", 0.6667, 0.8333, 0.2247], ["Ga", 0.5, 0.0, 0.2247], ["Ga", 0.6667, 0.3333, 0.2247], ["Ga", 0.8333, 0.6667, 0.2247], ["Ga", 0.8333, 0.1667, 0.2247], ["N", 0.1667, 0.6667, 0.2385], ["N", 0.3333, 1.0, 0.2385], ["N", 0.1667, 0.1667, 0.2385], ["N", 0.3333, 0.5, 0.2385], ["N", 0.5, 0.8333, 0.2385], ["N", 0.5, 0.3333, 0.2385], ["N", 0.6667, 0.6667, 0.2385], ["N", 0.8333, 1.0, 0.2385], ["N", 0.6667, 0.1667, 0.2385], ["N", 0.8333, 0.5, 0.2385], ["N", 0.0, 0.8333, 0.2385], ["N", 1.0, 0.3333, 0.2385], ["H", 0.3333, 1.0, 0.2605], ["H", 0.1667, 0.1667, 0.2605], ["H", 0.3333, 0.5, 0.2605], ["H", 0.5, 0.8333, 0.2605], ["H", 0.6667, 0.6667, 0.2605], ["H", 0.6667, 0.1667, 0.2605], ["H", 0.8333, 0.5, 0.2605], ["H", 0.0, 0.8333, 0.2605], ["H", 1.0, 0.3333, 0.2605], ["O", 0.3299, 0.4585, 0.9052], ["O", 0.6311, 0.5855, 0.8207], ["La", 0.902, 0.1227, 0.6719], ["O", 0.051, 0.1906, 0.8228], ["Zr", 0.4146, 0.5857, 0.7321], ["O", 0.3605, 0.3874, 0.7235], ["O", 0.3353, 0.1709, 0.9595], ["O", 0.5114, 0.2746, 0.7008], ["O", 0.8551, 0.6846, 0.6498], ["O", 0.2734, 0.9264, 0.9139], ["O", 0.7709, 0.075, 0.8508], ["La", 0.1258, 0.728, 0.9386], ["O", 0.9735, 0.448, 0.8354], ["O", 0.2821, 0.0113, 0.8235], ["Zr", 0.7308, 0.0455, 0.9334], ["Zr", 0.9937, 0.1145, 0.867], ["O", 0.6482, 0.3217, 0.647], ["Zr", 0.547, 0.942, 0.8611], ["O", 0.9971, 0.0025, 0.6466], ["La", 0.1835, 0.5266, 0.8623], ["O", 0.5146, 0.9436, 0.8144], ["O", 0.1193, 0.6317, 0.7564], ["La", 0.0381, 0.9312, 0.7949], ["O", 0.1751, 0.1587, 0.7727], ["O", 0.1015, 0.576, 0.9044], ["O", 0.6207, 0.098, 0.6905], ["La", 0.8209, 0.1238, 0.8021], ["O", 0.9151, 0.2858, 0.7085], ["O", 0.754, 0.9649, 0.7108], ["La", 0.1742, 0.9291, 0.8717], ["O", 0.589, 0.6627, 0.7617], ["La", 0.7039, 0.2459, 0.7265], ["Zr", 0.2489, 0.3097, 0.8036], ["La", 0.4458, 0.3573, 0.8646], ["O", 0.4248, 0.2894, 0.8118], ["O", 0.973, 0.7887, 0.9036], ["Zr", 0.9515, 0.6488, 0.7369], ["La", 0.3106, 0.1568, 0.7328], ["O", 0.4967, 0.5043, 0.9592], ["Zr", 0.0174, 0.5292, 0.7958], ["O", 0.2323, 0.6193, 0.8099], ["La", 0.4803, 0.1136, 0.9263], ["O", 0.322, 0.8088, 0.8564], ["O", 0.6988, 0.8537, 0.9568], ["Zr", 0.2809, 0.8229, 0.8135], ["O", 0.8585, 0.6824, 0.9598], ["O", 0.8649, 0.7572, 0.7147], ["O", 0.471, 0.9819, 0.6444], ["La", 0.7746, 0.301, 0.8636], ["O", 0.3238, 0.1557, 0.6479], ["O", 0.1891, 0.1518, 0.8759], ["O", 0.8679, 0.5716, 0.7784], ["Zr", 0.478, 0.1297, 0.802], ["La", 0.628, 0.4716, 0.7794], ["La", 0.025, 0.36, 0.9307], ["O", 0.4141, 0.7748, 0.7307], ["O", 0.3106, 0.9735, 0.7058], ["La", 0.4834, 0.6917, 0.9254], ["O", 0.4801, 0.3175, 0.9115], ["O", 0.1822, 0.333, 0.961], ["O", 0.6814, 0.2388, 0.8114], ["Zr", 0.3444, 0.34, 0.9386], ["O", 0.7698, 0.4809, 0.7243], ["O", 0.3181, 0.6846, 0.9587], ["La", 0.683, 0.5368, 0.6794], ["O", 0.7012, 0.4693, 0.8742], ["Zr", 0.2668, 0.8275, 0.7369], ["O", 0.3299, 0.6568, 0.648], ["La", 0.4861, 0.6715, 0.8097], ["O", 0.1066, 0.1574, 0.7032], ["O", 0.3294, 0.4521, 0.8377], ["O", 0.0873, 0.8577, 0.7502], ["Zr", 0.876, 0.849, 0.9329], ["La", 0.0646, 0.8848, 0.6757], ["O", 0.644, 0.321, 0.9607], ["O", 0.5282, 0.1183, 0.8676], ["O", 0.562, 0.9216, 0.9051], ["La", 0.2971, 0.3482, 0.6714], ["O", 0.5027, 0.4959, 0.6474], ["La", 0.7198, 0.4892, 0.9282], ["O", 0.1112, 0.3032, 0.6451], ["O", 0.0145, 0.9742, 0.961], ["O", 0.0926, 0.6933, 0.7032], ["O", 0.3184, 0.4677, 0.7753], ["O", 0.9937, 0.4791, 0.6466], ["Zr", 0.4962, 0.1529, 0.6667], ["O", 0.0736, 0.7426, 0.8151], ["O", 0.7588, 0.2235, 0.9135], ["O", 0.5687, 0.7622, 0.8559], ["Zr", 0.7489, 0.8238, 0.7352], ["O", 0.9885, 0.5045, 0.9609], ["O", 0.0173, 0.2992, 0.88], ["Zr", 0.1508, 0.6062, 0.6694], ["O", 0.8762, 0.0119, 0.9072], ["O", 0.3505, 0.9446, 0.7734], ["La", 0.0917, 0.3215, 0.7354], ["O", 0.1622, 0.7853, 0.6475], ["O", 0.954, 0.3344, 0.7763], ["La", 0.5315, 0.856, 0.6783], ["O", 0.5773, 0.6724, 0.705], ["O", 0.8363, 0.9347, 0.7734], ["O", 0.2342, 0.5198, 0.7024], ["O", 0.5636, 0.0143, 0.9606], ["O", 0.7007, 0.9096, 0.6459], ["O", 0.687, 0.6828, 0.9114], ["La", 0.7611, 0.7097, 0.8628], ["O", 0.5218, 0.2276, 0.7631], ["O", 0.8713, 0.1709, 0.9627], ["O", 0.9575, 0.9218, 0.8472]]}, "structure_after_r2scan": {"lattice_angstrom": [[9.567, 5.524, 0.0], [-9.567, 5.524, 0.0], [0.0, 0.0, 46.244]], "sites_fractional": [["Ga", 0.9949, 0.4965, 0.6071], ["Ga", 0.167, 0.8247, 0.6081], ["Ga", 0.0027, 0.9985, 0.6066], ["Ga", 0.1576, 0.3272, 0.6066], ["Ga", 0.3326, 0.6624, 0.6076], ["Ga", 0.3295, 0.1623, 0.6073], ["Ga", 0.5004, 0.4991, 0.6074], ["Ga", 0.6709, 0.8396, 0.6083], ["Ga", 0.493, 0.9914, 0.6057], ["Ga", 0.6633, 0.3325, 0.6075], ["Ga", 0.8366, 0.6701, 0.6098], ["Ga", 0.8299, 0.1637, 0.5974], ["N", 0.1653, 0.6598, 0.5928], ["N", 0.328, 0.9953, 0.5927], ["N", 0.1663, 0.1657, 0.5925], ["N", 0.3297, 0.4948, 0.5937], ["N", 0.4993, 0.8283, 0.5929], ["N", 0.4971, 0.3303, 0.5929], ["N", 0.6687, 0.67, 0.5946], ["N", 0.8368, 0.9999, 0.5914], ["N", 0.6615, 0.1634, 0.5927], ["N", 0.8299, 0.4995, 0.5939], ["N", 0.0025, 0.8311, 0.5935], ["N", 0.9959, 0.3328, 0.5914], ["Ga", 0.1671, 0.6665, 0.551], ["Ga", 0.3313, 0.9992, 0.5509], ["Ga", 0.1671, 0.1665, 0.5508], ["Ga", 0.3334, 0.4998, 0.5513], ["Ga", 0.4998, 0.8319, 0.5509], ["Ga", 0.499, 0.3329, 0.5511], ["Ga", 0.6675, 0.6672, 0.5519], ["Ga", 0.8339, 0.9974, 0.5494], ["Ga", 0.6635, 0.1666, 0.5498], ["Ga", 0.8329, 0.5007, 0.5515], ["Ga", 0.0005, 0.8322, 0.5514], ["Ga", 0.0021, 0.3359, 0.5494], ["N", 0.0, 0.5, 0.5367], ["N", 0.1667, 0.8333, 0.5367], ["N", 0.0, 0.0, 0.5367], ["N", 0.1667, 0.3333, 0.5367], ["N", 0.3333, 0.6667, 0.5367], ["N", 0.3333, 0.1667, 0.5367], ["N", 0.5, 0.5, 0.5367], ["N", 0.6667, 0.8333, 0.5367], ["N", 0.5, 0.0, 0.5367], ["N", 0.6667, 0.3333, 0.5367], ["N", 0.8333, 0.6667, 0.5367], ["N", 0.8333, 0.1667, 0.5367], ["Ga", 0.0, 0.5, 0.4944], ["Ga", 0.1667, 0.8333, 0.4944], ["Ga", 0.0, 0.0, 0.4944], ["Ga", 0.1667, 0.3333, 0.4944], ["Ga", 0.3333, 0.6667, 0.4944], ["Ga", 0.3333, 0.1667, 0.4944], ["Ga", 0.5, 0.5, 0.4944], ["Ga", 0.6667, 0.8333, 0.4944], ["Ga", 0.5, 0.0, 0.4944], ["Ga", 0.6667, 0.3333, 0.4944], ["Ga", 0.8333, 0.6667, 0.4944], ["Ga", 0.8333, 0.1667, 0.4944], ["N", 0.1667, 0.6667, 0.4806], ["N", 0.3333, 1.0, 0.4806], ["N", 0.1667, 0.1667, 0.4806], ["N", 0.3333, 0.5, 0.4806], ["N", 0.5, 0.8333, 0.4806], ["N", 0.5, 0.3333, 0.4806], ["N", 0.6667, 0.6667, 0.4806], ["N", 0.8333, 1.0, 0.4806], ["N", 0.6667, 0.1667, 0.4806], ["N", 0.8333, 0.5, 0.4806], ["N", 0.0, 0.8333, 0.4806], ["N", 1.0, 0.3333, 0.4806], ["Ga", 0.1667, 0.6667, 0.4382], ["Ga", 0.3333, 1.0, 0.4382], ["Ga", 0.1667, 0.1667, 0.4382], ["Ga", 0.3333, 0.5, 0.4382], ["Ga", 0.5, 0.8333, 0.4382], ["Ga", 0.5, 0.3333, 0.4382], ["Ga", 0.6667, 0.6667, 0.4382], ["Ga", 0.8333, 1.0, 0.4382], ["Ga", 0.6667, 0.1667, 0.4382], ["Ga", 0.8333, 0.5, 0.4382], ["Ga", 0.0, 0.8333, 0.4382], ["Ga", 1.0, 0.3333, 0.4382], ["N", 0.0, 0.5, 0.4244], ["N", 0.1667, 0.8333, 0.4244], ["N", 0.0, 0.0, 0.4244], ["N", 0.1667, 0.3333, 0.4244], ["N", 0.3333, 0.6667, 0.4244], ["N", 0.3333, 0.1667, 0.4244], ["N", 0.5, 0.5, 0.4244], ["N", 0.6667, 0.8333, 0.4244], ["N", 0.5, 0.0, 0.4244], ["N", 0.6667, 0.3333, 0.4244], ["N", 0.8333, 0.6667, 0.4244], ["N", 0.8333, 0.1667, 0.4244], ["Ga", 0.0, 0.5, 0.3821], ["Ga", 0.1667, 0.8333, 0.3821], ["Ga", 0.0, 0.0, 0.3821], ["Ga", 0.1667, 0.3333, 0.3821], ["Ga", 0.3333, 0.6667, 0.3821], ["Ga", 0.3333, 0.1667, 0.3821], ["Ga", 0.5, 0.5, 0.3821], ["Ga", 0.6667, 0.8333, 0.3821], ["Ga", 0.5, 0.0, 0.3821], ["Ga", 0.6667, 0.3333, 0.3821], ["Ga", 0.8333, 0.6667, 0.3821], ["Ga", 0.8333, 0.1667, 0.3821], ["N", 0.1667, 0.6667, 0.3682], ["N", 0.3333, 1.0, 0.3682], ["N", 0.1667, 0.1667, 0.3682], ["N", 0.3333, 0.5, 0.3682], ["N", 0.5, 0.8333, 0.3682], ["N", 0.5, 0.3333, 0.3682], ["N", 0.6667, 0.6667, 0.3682], ["N", 0.8333, 1.0, 0.3682], ["N", 0.6667, 0.1667, 0.3682], ["N", 0.8333, 0.5, 0.3682], ["N", 0.0, 0.8333, 0.3682], ["N", 1.0, 0.3333, 0.3682], ["H", 0.3333, 1.0, 0.3462], ["H", 0.1667, 0.1667, 0.3462], ["H", 0.3333, 0.5, 0.3462], ["H", 0.5, 0.8333, 0.3462], ["H", 0.6667, 0.6667, 0.3462], ["H", 0.6667, 0.1667, 0.3462], ["H", 0.8333, 0.5, 0.3462], ["H", 0.0, 0.8333, 0.3462], ["H", 1.0, 0.3333, 0.3462], ["Ga", 0.9935, 0.4988, 0.0003], ["Ga", 0.1698, 0.8381, 0.0096], ["Ga", 0.0037, 0.0038, 0.9991], ["Ga", 0.1667, 0.3346, 0.0012], ["Ga", 0.331, 0.6703, 0.9979], ["Ga", 0.3335, 0.1713, 0.9988], ["Ga", 0.4999, 0.5035, 0.9998], ["Ga", 0.672, 0.8392, 0.9979], ["Ga", 0.512, 0.0038, 0.9987], ["Ga", 0.663, 0.3325, 0.9992], ["Ga", 0.8353, 0.6682, 0.9994], ["Ga", 0.8381, 0.1703, 0.0011], ["N", 0.1646, 0.667, 0.0143], ["N", 0.3413, 0.0053, 0.0126], ["N", 0.1674, 0.1674, 0.0143], ["N", 0.3337, 0.5055, 0.0135], ["N", 0.5024, 0.8335, 0.0128], ["N", 0.4979, 0.3364, 0.0141], ["N", 0.6688, 0.6709, 0.0125], ["N", 0.8362, 0.0012, 0.0139], ["N", 0.671, 0.1708, 0.0143], ["N", 0.8291, 0.5007, 0.0141], ["N", 0.0005, 0.8351, 0.0148], ["N", 0.0027, 0.3383, 0.0146], ["Ga", 0.1665, 0.6638, 0.0569], ["Ga", 0.3379, 0.0042, 0.0565], ["Ga", 0.1666, 0.1666, 0.056], ["Ga", 0.3337, 0.5009, 0.0556], ["Ga", 0.5008, 0.8331, 0.0552], ["Ga", 0.5002, 0.3343, 0.0558], ["Ga", 0.6665, 0.6675, 0.0553], ["Ga", 0.8332, 0.9997, 0.0558], ["Ga", 0.6677, 0.1679, 0.056], ["Ga", 0.8321, 0.4997, 0.0559], ["Ga", 0.9971, 0.8334, 0.0571], ["Ga", 0.0003, 0.3336, 0.0564], ["N", 0.0, 0.5, 0.07], ["N", 0.1667, 0.8333, 0.07], ["N", 0.0, 0.0, 0.07], ["N", 0.1667, 0.3333, 0.07], ["N", 0.3333, 0.6667, 0.07], ["N", 0.3333, 0.1667, 0.07], ["N", 0.5, 0.5, 0.07], ["N", 0.6667, 0.8333, 0.07], ["N", 0.5, 0.0, 0.07], ["N", 0.6667, 0.3333, 0.07], ["N", 0.8333, 0.6667, 0.07], ["N", 0.8333, 0.1667, 0.07], ["Ga", 0.0, 0.5, 0.1123], ["Ga", 0.1667, 0.8333, 0.1123], ["Ga", 0.0, 0.0, 0.1123], ["Ga", 0.1667, 0.3333, 0.1123], ["Ga", 0.3333, 0.6667, 0.1123], ["Ga", 0.3333, 0.1667, 0.1123], ["Ga", 0.5, 0.5, 0.1123], ["Ga", 0.6667, 0.8333, 0.1123], ["Ga", 0.5, 0.0, 0.1123], ["Ga", 0.6667, 0.3333, 0.1123], ["Ga", 0.8333, 0.6667, 0.1123], ["Ga", 0.8333, 0.1667, 0.1123], ["N", 0.1667, 0.6667, 0.1262], ["N", 0.3333, 1.0, 0.1262], ["N", 0.1667, 0.1667, 0.1262], ["N", 0.3333, 0.5, 0.1262], ["N", 0.5, 0.8333, 0.1262], ["N", 0.5, 0.3333, 0.1262], ["N", 0.6667, 0.6667, 0.1262], ["N", 0.8333, 1.0, 0.1262], ["N", 0.6667, 0.1667, 0.1262], ["N", 0.8333, 0.5, 0.1262], ["N", 0.0, 0.8333, 0.1262], ["N", 1.0, 0.3333, 0.1262], ["Ga", 0.1667, 0.6667, 0.1685], ["Ga", 0.3333, 1.0, 0.1685], ["Ga", 0.1667, 0.1667, 0.1685], ["Ga", 0.3333, 0.5, 0.1685], ["Ga", 0.5, 0.8333, 0.1685], ["Ga", 0.5, 0.3333, 0.1685], ["Ga", 0.6667, 0.6667, 0.1685], ["Ga", 0.8333, 1.0, 0.1685], ["Ga", 0.6667, 0.1667, 0.1685], ["Ga", 0.8333, 0.5, 0.1685], ["Ga", 0.0, 0.8333, 0.1685], ["Ga", 1.0, 0.3333, 0.1685], ["N", 0.0, 0.5, 0.1823], ["N", 0.1667, 0.8333, 0.1823], ["N", 0.0, 0.0, 0.1823], ["N", 0.1667, 0.3333, 0.1823], ["N", 0.3333, 0.6667, 0.1823], ["N", 0.3333, 0.1667, 0.1823], ["N", 0.5, 0.5, 0.1823], ["N", 0.6667, 0.8333, 0.1823], ["N", 0.5, 0.0, 0.1823], ["N", 0.6667, 0.3333, 0.1823], ["N", 0.8333, 0.6667, 0.1823], ["N", 0.8333, 0.1667, 0.1823], ["Ga", 0.0, 0.5, 0.2247], ["Ga", 0.1667, 0.8333, 0.2247], ["Ga", 0.0, 0.0, 0.2247], ["Ga", 0.1667, 0.3333, 0.2247], ["Ga", 0.3333, 0.6667, 0.2247], ["Ga", 0.3333, 0.1667, 0.2247], ["Ga", 0.5, 0.5, 0.2247], ["Ga", 0.6667, 0.8333, 0.2247], ["Ga", 0.5, 0.0, 0.2247], ["Ga", 0.6667, 0.3333, 0.2247], ["Ga", 0.8333, 0.6667, 0.2247], ["Ga", 0.8333, 0.1667, 0.2247], ["N", 0.1667, 0.6667, 0.2385], ["N", 0.3333, 1.0, 0.2385], ["N", 0.1667, 0.1667, 0.2385], ["N", 0.3333, 0.5, 0.2385], ["N", 0.5, 0.8333, 0.2385], ["N", 0.5, 0.3333, 0.2385], ["N", 0.6667, 0.6667, 0.2385], ["N", 0.8333, 1.0, 0.2385], ["N", 0.6667, 0.1667, 0.2385], ["N", 0.8333, 0.5, 0.2385], ["N", 0.0, 0.8333, 0.2385], ["N", 1.0, 0.3333, 0.2385], ["H", 0.3333, 1.0, 0.2605], ["H", 0.1667, 0.1667, 0.2605], ["H", 0.3333, 0.5, 0.2605], ["H", 0.5, 0.8333, 0.2605], ["H", 0.6667, 0.6667, 0.2605], ["H", 0.6667, 0.1667, 0.2605], ["H", 0.8333, 0.5, 0.2605], ["H", 0.0, 0.8333, 0.2605], ["H", 1.0, 0.3333, 0.2605], ["O", 0.303, 0.4667, 0.9084], ["O", 0.6111, 0.569, 0.8241], ["La", 0.9024, 0.1145, 0.6721], ["O", 0.0346, 0.1825, 0.8224], ["Zr", 0.4027, 0.5765, 0.7329], ["O", 0.3481, 0.3777, 0.725], ["O", 0.3292, 0.1767, 0.9594], ["O", 0.5077, 0.2779, 0.7006], ["O", 0.8505, 0.6821, 0.6494], ["O", 0.2614, 0.9269, 0.9141], ["O", 0.7562, 0.0738, 0.8508], ["La", 0.1105, 0.7281, 0.9379], ["O", 0.968, 0.4528, 0.8351], ["O", 0.2661, 0.006, 0.822], ["Zr", 0.7207, 0.05, 0.9327], ["Zr", 0.982, 0.1129, 0.8667], ["O", 0.6416, 0.3138, 0.647], ["Zr", 0.5333, 0.9438, 0.8608], ["O", 0.9978, 0.9967, 0.6458], ["La", 0.1762, 0.5289, 0.8628], ["O", 0.5048, 0.9456, 0.8143], ["O", 0.1196, 0.6361, 0.7573], ["La", 0.0278, 0.9304, 0.7938], ["O", 0.1612, 0.1582, 0.7718], ["O", 0.0789, 0.5744, 0.9036], ["O", 0.6209, 0.0961, 0.6908], ["La", 0.8057, 0.1174, 0.8019], ["O", 0.9123, 0.2633, 0.7092], ["O", 0.7476, 0.9504, 0.7095], ["La", 0.1618, 0.9284, 0.8712], ["O", 0.5757, 0.6499, 0.7633], ["La", 0.7103, 0.2482, 0.7264], ["Zr", 0.2339, 0.3036, 0.8044], ["La", 0.4515, 0.3543, 0.862], ["O", 0.41, 0.281, 0.8109], ["O", 0.96, 0.7893, 0.9036], ["Zr", 0.9518, 0.6463, 0.736], ["La", 0.3089, 0.1501, 0.7338], ["O", 0.4868, 0.5068, 0.9591], ["Zr", 0.0106, 0.5232, 0.7949], ["O", 0.2247, 0.6181, 0.8106], ["La", 0.4678, 0.1158, 0.9258], ["O", 0.3081, 0.8107, 0.8557], ["O", 0.691, 0.8573, 0.957], ["Zr", 0.2662, 0.82, 0.8123], ["O", 0.8516, 0.6836, 0.9596], ["O", 0.8502, 0.743, 0.7171], ["O", 0.4686, 0.9796, 0.6445], ["La", 0.7733, 0.305, 0.8636], ["O", 0.3224, 0.1528, 0.6477], ["O", 0.174, 0.1482, 0.8759], ["O", 0.8555, 0.5543, 0.7751], ["Zr", 0.4698, 0.1241, 0.8021], ["La", 0.62, 0.4626, 0.7826], ["La", 0.0206, 0.3637, 0.9304], ["O", 0.4104, 0.7703, 0.7301], ["O", 0.318, 0.9764, 0.7043], ["La", 0.4731, 0.6966, 0.9258], ["O", 0.469, 0.324, 0.9108], ["O", 0.1711, 0.3297, 0.9616], ["O", 0.672, 0.246, 0.8122], ["Zr", 0.3343, 0.345, 0.9381], ["O", 0.8038, 0.4765, 0.7157], ["O", 0.3105, 0.6893, 0.9591], ["La", 0.6823, 0.5323, 0.6792], ["O", 0.6981, 0.4713, 0.8747], ["Zr", 0.2659, 0.8271, 0.736], ["O", 0.3284, 0.6582, 0.648], ["La", 0.4713, 0.6634, 0.8105], ["O", 0.1073, 0.1408, 0.7021], ["O", 0.317, 0.4441, 0.8382], ["O", 0.0893, 0.8626, 0.7478], ["Zr", 0.8646, 0.8511, 0.933], ["La", 0.0667, 0.8871, 0.6766], ["O", 0.6368, 0.3231, 0.9607], ["O", 0.5114, 0.1223, 0.8663], ["O", 0.5497, 0.927, 0.9049], ["La", 0.2986, 0.3448, 0.6724], ["O", 0.4997, 0.4923, 0.6469], ["La", 0.7128, 0.4897, 0.9277], ["O", 0.1135, 0.3013, 0.6452], ["O", 0.0066, 0.9752, 0.9607], ["O", 0.1011, 0.6978, 0.7033], ["O", 0.2989, 0.4602, 0.776], ["O", 0.9936, 0.4781, 0.6466], ["Zr", 0.4901, 0.1461, 0.6681], ["O", 0.0597, 0.738, 0.812], ["O", 0.7477, 0.227, 0.9135], ["O", 0.5527, 0.7632, 0.856], ["Zr", 0.7342, 0.8119, 0.7359], ["O", 0.9829, 0.5055, 0.9612], ["O", 0.0036, 0.2976, 0.8795], ["Zr", 0.1501, 0.6025, 0.6698], ["O", 0.8621, 0.0098, 0.9068], ["O", 0.3473, 0.9447, 0.7726], ["La", 0.088, 0.3026, 0.7367], ["O", 0.158, 0.7844, 0.6474], ["O", 0.944, 0.3274, 0.7758], ["La", 0.5309, 0.8532, 0.6786], ["O", 0.5655, 0.6588, 0.706], ["O", 0.8207, 0.9282, 0.7737], ["O", 0.2271, 0.5116, 0.7024], ["O", 0.5531, 0.0171, 0.96], ["O", 0.6984, 0.9076, 0.6454], ["O", 0.6755, 0.6841, 0.9118], ["La", 0.7501, 0.7133, 0.8637], ["O", 0.5212, 0.2276, 0.7634], ["O", 0.8623, 0.1722, 0.9621], ["O", 0.9454, 0.9184, 0.8466]]}, "definitions": "The barrier for holes is the channel's valence edge less the insulator's, and that for electrons is the insulator's conduction edge less the channel's. By our own rule, the glass's valence edge passes over one filled level for every 20 anions, which in oxides usually puts it 0.2 to 0.7 eV under the highest, and with nitrogen can put it further. Its conduction edge passes over up to as many empty levels that are spread over fewer than ten atoms.", "run_times": ["r²SCAN and HSE06 on the channel's crystal (4 atoms): 11 s on 16 vCPUs (Intel Xeon).", "melt, quench and vibrations of the glass with PET-MAD, 6 runs (100 atoms): 2,197 to 2,716 s each on 4 vCPUs (AMD EPYC).", "r²SCAN relaxation of the glass in the DFT code, 6 runs (100 atoms): 167 to 1,066 s each on 16 vCPUs (AMD EPYC, Intel Xeon).", "levels of the glass in the DFT code, once with HSE06 and twice with dielectric-dependent PBE0, 6 runs (100 atoms): 274 to 711 s each on 16 vCPUs (AMD EPYC, Intel Xeon).", "melt and quench of the insulator on the channel with PET-MAD, 10 runs (277 atoms): 741 to 1,752 s each on 16 vCPUs (AMD EPYC, Intel Xeon).", "r²SCAN relaxation of the stack in the DFT code, 10 runs (367 atoms): 676 to 1,892 s each on 16 vCPUs (Intel Xeon)."]}